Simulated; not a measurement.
{"formula": "Sr2MgPt3Zn4", "space_group": "P-4m2", "property": "electric field gradients and quadrupole couplings", "method": {"name": "r²SCAN", "program": "dft", "known_error": "These runs use's own PAW data, which differ from the ground state's."}, "notes": ["The gradients are for atoms at rest. Vzz is the tensor's principal value of largest size. A coupling is the size of eQVzz/h, for the isotope's tabulated quadrupole moment Q (Stone, IAEA, INDC(NDS)-0833, 2021). A site's number counts its element's sites in the structure's order.", "Spin–orbit coupling is left out, which can move the gradients at and beside Pt. In our tests it moved some heavy elements' by next to nothing, and Bi's in Bi₂Se₃ by over half.", "At Sr, Mg, Zn1, Zn2 and Zn3, a coarser mesh of k-points may change the gradient by up to a quarter, or by 0.04 × 10²¹ V/m² where it is small."], "caution": "Some of these results are doubtful; see the notes after them.", "structure": {"cell": {"a": 4.208, "c": 11.319}, "sites": [["Sr", "2g", 0, 0.5, 0.2636], ["Mg", "1a", 0, 0, 0], ["Pt", "1b", 0.5, 0.5, 0], ["Pt", "2g", 0, 0.5, 0.6318], ["Zn", "1c", 0.5, 0.5, 0.5], ["Zn", "1d", 0, 0, 0.5], ["Zn", "2g", 0, 0.5, 0.8569]], "relaxed_in": "r²SCAN", "starting_structure": "a calculated one from the Alexandria database"}, "values": {"sites": {"Sr": {"Vzz_1e21_V_per_m2": 3.22, "asymmetry": 0.18, "isotope": "87Sr", "quadrupole_coupling_size_MHz": 23.7, "highest_NQR_line_MHz": 3.94}, "Mg": {"Vzz_1e21_V_per_m2": 0.65, "asymmetry": 0.0, "isotope": "25Mg", "quadrupole_coupling_size_MHz": 3.15, "highest_NQR_line_MHz": 0.944}, "Pt1": {"Vzz_1e21_V_per_m2": -5.07, "asymmetry": 0.0, "Vzz_axis": "along c"}, "Pt2": {"Vzz_1e21_V_per_m2": -17.0, "asymmetry": 0.24, "Vzz_axis": "along c (towards a neighbouring Zn)"}, "Zn1": {"Vzz_1e21_V_per_m2": 0.35, "asymmetry": 0.0, "isotope": "67Zn", "quadrupole_coupling_size_MHz": 1.04, "highest_NQR_line_MHz": 0.311}, "Zn2": {"Vzz_1e21_V_per_m2": 1.09, "asymmetry": 0.0, "isotope": "67Zn", "quadrupole_coupling_size_MHz": 3.22, "highest_NQR_line_MHz": 0.965}, "Zn3": {"Vzz_1e21_V_per_m2": 6.76, "asymmetry": 0.86, "isotope": "67Zn", "quadrupole_coupling_size_MHz": 20.0, "highest_NQR_line_MHz": 5.39}}}, "ground_state": {"method": "r²SCAN", "program": "dft", "energy_above_hull_meV_per_atom": 49, "magnetic_order": "none"}, "notes_on_the_results": {"notes": ["By Löwdin's projections in the DFT code, Pt1's d orbitals hold 9.36 electrons, and dxy + dx²−y² − (dxz + dyz)/2 − dz² is −0.01, with z along the axis of Vzz; Pt2's d orbitals hold 9.34 electrons, and dxy + dx²−y² − (dxz + dyz)/2 − dz² is +0.02, with z along the axis of Vzz. These counts move charge from anions to cations, so they compare only between sites with like neighbours, and to about 0.03 electron. A positive imbalance makes Vzz more positive, but uneven p orbitals, which aren't counted, often outweigh it.", "The gradient at Pt1 and Pt2 is what is left of large parts that cancel.", "We haven't compared a gradient at Pt1 and Pt2 with measurement, so the known error doesn't cover it.", "Where the asymmetry is near 1, Vzz's sign and axis say little."]}, "run_times": {"this_property": ["r²SCAN single point with electric field gradients (10 atoms, 1,960 k-points): 3.3 min on 4 vCPUs (Intel Xeon).", "r²SCAN single point with electric field gradients on a coarser k-mesh as a check (10 atoms, 968 k-points): 58 s on 4 vCPUs (Intel Xeon).", "r²SCAN single point (10 atoms, 432 k-points): 41 s on 4 vCPUs (AMD EPYC).", "Together these used 20 vCPU-minutes."]}}